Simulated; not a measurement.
{"formula": "CaCo3B2", "space_group": "P6/mmm", "property": "relaxed structure and formation energy", "method": {"name": "r²SCAN", "program": "dft", "known_error": "On alloys and other crystals with few anions or none in our tests, it missed measured formation enthalpies by 0.05 eV per atom and volumes by 1.5% on average. Its competing phases and elements may have used any of our builds. Put on one zero, their energies agreed within 0.13 meV per atom in nine of ten, but about one magnetic run in fifty ended in another state."}, "notes": ["A learned potential took the relaxation's first steps, and DFT finished it. No distortion of lower symmetry was looked for, except any that an order of spins or orbitals brings, so the crystal may be unstable against one.", "The hull is built from a list of measured and predicted phases of these elements, in the same method. Most of those were relaxed by a learned potential and then loosely by DFT, which in a few left the potential's cell as it was.", "In our tests the cohesive energies of 22 transition metals missed by 0.4 eV per atom on average, and a compound carries its elements' errors in proportion.", "The states at the Fermi level are averaged over about 0.1 eV.", "The formation energy is relative to fcc Ca, ferromagnetic fcc Co (lower in r²SCAN than its usual form) and α-rhombohedral B.", "Our list of phases has no other structure of this formula, so none was compared.", "r²SCAN puts the magnetic metals Cr, Fe and Co too low in energy beside many of their compounds, so one that has been made can seem unstable, most of all where that element is among its competing phases. In our tests, the formation energies of CoSb, Co₂P, Zr₂Co, HfCo₂, FeGe, FeSi and Cr₃Si lay about 0.1 to 0.2 eV per atom above measured ones, but those of Pt's alloys with Cr or Fe (CrPt₃, FePt, FePt₃ and Fe₃Pt) lay about as far below."], "values": {"formation_energy_eV_per_atom": -0.213, "energy_above_hull_meV_per_atom": 75, "cohesive_energy_eV_per_atom": 4.99, "band_gap_eV": 0.0, "states_at_fermi_level_per_eV_per_atom": 0.27, "unenhanced_sommerfeld_coefficient_mJ_per_K2_per_mol_of_atoms": 0.63, "density_g_per_cm3": 6.25, "volume_Å3_per_atom": 10.55, "magnetic_order": "none", "dimensions_of_bonding": 3, "is_polar": false, "nearest_neighbours_Å": {"Co–B": 2.02, "Ca–Ca": 2.74}, "neighbours": {"Ca": "2 Ca at 2.74 Å, 12 Co at 2.92 Å and 6 B at 2.98 Å", "Co": "4 B at 2.02 Å, 6 Co (4 at 2.58 and 2 at 2.74 Å) and 4 Ca at 2.92 Å", "B": "6 Co at 2.02 Å and 3 Ca at 2.98 Å"}, "lowest_mixture_of_other_formulas": [{"formula": "CaCo2B2", "space_group": "I4/mmm", "share_of_atoms": 0.833, "formation_energy_eV_per_atom": -0.346, "structure_is_from": "OQMD"}, {"formula": "Co", "share_of_atoms": 0.167}], "energy_above_that_mixture_meV_per_atom": 75}, "structure": {"cell": {"a": 5.167, "c": 2.739}, "sites": [["Ca", "1a", 0, 0, 0], ["Co", "3g", 0.5, 0, 0.5], ["B", "2c", "1/3", "2/3", 0]], "relaxed_in": "r²SCAN", "before_relaxation": {"source": "a calculated one, made by putting other elements into a structure from the Materials Project or the Crystallography Open Database and relaxing it with the learned potential PET-OMat", "space_group": "P6/mmm", "cell": {"a": 5.198, "c": 2.769}, "sites": [["Ca", "1a", 0, 0, 0], ["Co", "3g", 0.5, 0, 0.5], ["B", "2c", "1/3", "2/3", 0]]}}, "notes_on_the_results": {"notes": ["The relaxed crystal is itself among the listed phases, one built by analogy with a form of CaRh₃B₂.", "No lower state came from starting with parallel or opposed spins."]}, "run_times": {"relaxation_and_ground_state": ["The learned potential PET-OMat, first guess at the structure, which DFT may not use (6 atoms): 9 s on 4 vCPUs (AMD EPYC).", "r²SCAN single point, 12 runs: from 4 s (6 atoms, 200 k-points, spin-polarised) to 38 s (12 atoms, 312 k-points, spin-polarised, light settings) on 4 vCPUs, summing to 2.4 min.", "r²SCAN single point (12 atoms, 384 k-points, spin-polarised, light settings): 8 s on 16 vCPUs (AMD EPYC).", "r²SCAN relaxation (6 atoms, 686 k-points, 6 steps): 8 s on 4 vCPUs (Intel Xeon 6975P-C).", "r²SCAN single point with band energies (6 atoms, 896 k-points, bands at 293 k-points): 11 s on 4 vCPUs (Intel Xeon 6975P-C).", "Together these used 14 vCPU-minutes."]}}